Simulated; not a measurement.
{"formula": "Sc4Ir3Pt", "space_group": "P4/mmm", "property": "optical response and colour of a metal", "method": {"name": "r²SCAN", "program": "dft", "known_error": "In our tests on 21 metals, its reflectance near 633 nm missed the measured one by 4 percentage points in the median, but by 19 to 28 in copper, TiN and AuAl₂, and in an earlier test by 38 in VN."}, "notes": ["The spectrum is that of independent particles, without local fields or spin–orbit coupling. The free electrons' damping isn't calculated, but taken as 0.1 eV. The transitions between bands are smeared by 0.1 eV, and their lifetimes, which would smooth peaks and dips, are left out.", "A reflectance is a flat surface's at normal incidence, and the colour is that of its mirror reflection in daylight. They and ε are means over polarisations. The film is free-standing and has that mean ε, and the sunlight is AM1.5G. The sphere is far smaller than the wavelength, and a value for a range is a mean over photon energy. The dip is the lowest clear local minimum from 390 to 750 nm, and its place is only rough.", "The lowest plasmon is taken as the first energy at which ε₁ rises through zero with an ε₂ under 2, or under 5 if that zero is sharp. The strongest peak of energy loss can lie far higher. Over 8 eV ε₁ often grazes zero, so the plasmon can be many eV wide, and another zero could have counted. Its energy hasn't been tested against measurement."], "structure": {"cell": {"a": 3.175, "c": 13.378}, "sites": [["Sc", "2g", 0, 0, 0.1232], ["Sc", "2g", 0, 0, 0.3707], ["Ir", "1c", 0.5, 0.5, 0], ["Ir", "2h", 0.5, 0.5, 0.2483], ["Pt", "1d", 0.5, 0.5, 0.5]], "relaxed_in": "r²SCAN", "starting_structure": "a guess, made by putting other elements into another crystal's structure, and relaxing or resizing it with learned potentials"}, "values": {"unscreened_plasma_energy_of_free_electrons_eV": 5.14, "least_unscreened_plasma_energy_over_polarisations_eV": 3.61, "polarisation_of_plasmon_and_onset": "along c", "lowest_plasmon_eV": 12.62, "interband_onset_eV": null, "reflectance_percent": {"450 nm": 30, "550 nm": 51, "633 nm": 65, "650 nm": 67}, "permittivity_at_633_nm": {"ε1": -7.9, "ε2": 11}, "dip_in_reflectance": {"wavelength_nm": 420, "reflectance_percent": 29}, "interband_ε2": {"0.5 eV": 78, "0.75 eV": 59, "1 eV": 45, "1.25 eV": 34, "1.5 eV": 20, "2 eV": 9.9, "3 eV": 6.7, "5 eV": 18}, "plasmonic_quality_−ε1/ε2_at_633_nm": 0.75, "colour_CIELAB": {"L*": 77, "a*": 4, "b*": 24, "C*": 25}, "sunlight_absorbed_by_an_opaque_piece_percent": 37, "daylight_through_a_10_nm_film_percent": 43, "width_of_hyperbolic_range_eV": 0.0, "absorption_of_a_small_sphere_in_water_um2_per_um3": {"400 to 700 nm": 24, "700 to 1350 nm": 3.7}, "mean_interband_ε2_from_800_to_2500_nm": 46}, "ground_state": {"method": "r²SCAN", "program": "dft", "energy_above_hull_meV_per_atom": 9, "magnetic_order": "none"}, "notes_on_the_results": {"notes": ["The free electrons' plasma energy is 5.14 eV (3.6 across c and 7.3 along c). The plasmon is given for light polarised along c, where the crystal conducts best. That polarisation's ε₁ first rises through zero at 2.59 eV, but with an ε₂ of 3.8 that is too damped to count as a plasmon. With such a loss a zero counts only if its width is under a fifth of its energy, and this one's width is 0.56 eV. The lowest zero that is sharp, or has little loss, is the plasmon at 12.62 eV.", "Up to 8 eV, the mean ε₂ of the transitions between bands has a local peak of 19 at 4.7 eV. For light polarised along c, the ε₂ of the transitions between bands is already over 1 at 0.3 eV, the lowest energy that is looked at, so no onset is given. A clear window, in which it stays under 1 just above the plasmon, is looked for only where the plasmon lies under 5 eV.", "At 633 nm, by axis, ε is −7.4 + 13i across c and −9.0 + 5.6i along c. Depending on the polarisation, it reflects 61% across c and 73% along c, a contrast of 12 points.", "Between 0.5 and 5 eV, a small sphere of it in water absorbs with its most prominent peak at 2.41 eV, where its cross-section for each volume is 34 μm² per μm³ and ε is −2.1 + 4.5i for the polarisation that absorbs most. The sphere's plasmon needs ε₁ near −3.5 and a small ε₂.", "From 0.43 eV to 0.51 eV, ε₁ is negative for one polarisation and positive for another. But to count as hyperbolic it has to be larger in size than ε₂ in both, and no such range is 0.05 eV wide. Within that stretch it comes nearest at 0.47 eV, where ε is 2.8 + 109i across c and −211 + 86i along c."]}, "run_times": {"this_property": ["r²SCAN single point with independent-particle optics (8 atoms, 484 k-points, 242-point k-mesh for the optics, 139 bands, k·p interpolation between the k-points): 98 s on 4 vCPUs (AMD EPYC)."]}}